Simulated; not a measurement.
{"formula": "C10H5F3N4S", "space_group": "P-1", "property": "orbital make-up of the electronic states", "method": {"name": "r²SCAN+rVV10, with Löwdin's projections of the states", "program": "our DFT code", "known_error": "In our tests on 61 crystals, our DFT code and VASP agreed within 0.05 eV on a centre and 1 point on a share nine times in ten, but another choice of orbitals often changes a share by 10 to 60% of itself, and typically moves a centre by 0.1 eV, or by 0.3 for an early metal's d and 0.7 for a metal's p."}, "notes": ["Our DFT code projects the states on free atoms' orbitals, made orthogonal by Löwdin's method, and our own script averages over energy, so counts and shares are approximate.", "A shell's centre is the mean energy of the middle 80% of its filled states, over all its element's atoms, and its marks are the means around their 10% and 90% points. Its count includes its share of the bonds, so a formally empty shell has one too.", "Energies are from the valence-band top, and states are counted down to −12 eV. A shell may have gaps between its marks, so its centre is a mean and needn't be a level. Weight in a distant band can pull a mark far out, and the centre too.", "The shares of the highest filled and the lowest empty state are means over any states that are degenerate with them. Those within 0.3 eV can differ, since a flatter band nearby can outweigh that state.", "The rest of the states lies in shells that aren't named, such as most elements' outer s, or in no orbital, as between the atoms.", "The remaining notes are on the crystal's structure and ground state.", "In a crystal of molecules, the gap in r²SCAN+rVV10 was typically 35 to 45% narrower than by G₀W₀ in our tests."], "caution": "Some of these results are doubtful; see the notes after them.", "values": {"filled_shells": {"C 2p": {"electrons_per_atom": 2.4, "centre_eV": -5.89, "lower_mark_eV": -10.0, "upper_mark_eV": -1.9}, "H 1s": {"electrons_per_atom": 0.6, "centre_eV": -6.26, "lower_mark_eV": -10.5, "upper_mark_eV": -3.2}, "N 2p": {"electrons_per_atom": 3.6, "centre_eV": -4.17, "lower_mark_eV": -9.0, "upper_mark_eV": -0.9}, "S 3p": {"electrons_per_atom": 3.8, "centre_eV": -2.57, "lower_mark_eV": -6.2, "upper_mark_eV": -0.2}, "F 2p": {"electrons_per_atom": 5.1, "centre_eV": -6.73, "lower_mark_eV": -9.8, "upper_mark_eV": -4.1}}, "shares_within_0.3_eV_of_the_valence_band_top_percent": {"S 3p": 45, "C 2p": 27, "N 2p": 21, "F 2p": 3, "H 1s": 3, "the rest": 1}, "shares_within_0.3_eV_of_the_conduction_band_bottom_percent": {"C 2p": 70, "N 2p": 19, "S 3p": 4, "F 2p": 3, "the rest": 4}, "shares_of_the_highest_filled_state_percent": {"S 3p": 47, "C 2p": 26, "N 2p": 20, "F 2p": 3, "H 1s": 2, "the rest": 1}, "shares_of_the_lowest_empty_state_percent": {"C 2p": 71, "N 2p": 18, "S 3p": 3, "F 2p": 3, "H 1s": 1, "the rest": 4}}, "structure": {"cell": {"a": 7.059, "b": 7.776, "c": 9.65, "alpha": 109.05, "beta": 88.63, "gamma": 100.98}, "sites": [["C", "2i", 0.0037, 0.3493, 0.2126], ["C", "2i", 0.0009, 0.7742, 0.0528], ["C", "2i", 0.0849, 0.6759, 0.9217], ["C", "2i", 0.1687, 0.1599, 0.9605], ["C", "2i", 0.1685, 0.2817, 0.2256], ["C", "2i", 0.1928, 0.8801, 0.4917], ["C", "2i", 0.2392, 0.7476, 0.1915], ["C", "2i", 0.2484, 0.1841, 0.0952], ["C", "2i", 0.2495, 0.3098, 0.3651], ["C", "2i", 0.2571, 0.6096, 0.942], ["H", "2i", 0.0479, 0.7985, 0.4611], ["H", "2i", 0.1965, 0.0249, 0.5048], ["H", "2i", 0.2441, 0.8697, 0.5935], ["H", "2i", 0.3019, 0.4633, 0.7261], ["H", "2i", 0.4592, 0.4568, 0.861], ["N", "2i", 0.0778, 0.8097, 0.1882], ["N", "2i", 0.3084, 0.3355, 0.4824], ["N", "2i", 0.3307, 0.6498, 0.0774], ["N", "2i", 0.3473, 0.5069, 0.8326], ["S", "2i", 0.3581, 0.7847, 0.3574], ["F", "2i", 0.071, 0.5593, 0.6629], ["F", "2i", 0.2487, 0.0655, 0.8403], ["F", "2i", 0.4005, 0.1107, 0.1044]], "relaxed_in": "r²SCAN+rVV10", "starting_structure": "a measured one from the Crystallography Open Database"}, "ground_state": {"method": "r²SCAN+rVV10", "program": "our DFT code", "energy_above_hull_meV_per_atom": 296, "magnetic_order": "none"}, "notes_on_the_results": {"notes": ["What a shell has below the lowest energy that is counted, as in the 2s bands of N, O and F, is left out, so its count can be short. That limit may run through a band here, so the marks and centres of H 1s may depend on it.", "The remaining notes are on the crystal's structure and ground state.", "Its volume ends 8% smaller than in the measured structure from which it began. The calculation leaves out thermal and zero-point expansion."]}, "run_times": {"this_property": ["Our DFT code, r²SCAN+rVV10 single point with density of states (46 atoms, 48 k-points, 384-point k-mesh for the density of states): 1.7 min on 16 vCPUs (AMD EPYC)."]}}